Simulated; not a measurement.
{"formula": "KZr2(PO4)3", "space_group": "R-3c", "property": "band gap under pressure", "method": {"name": "r²SCAN, from cells of slightly less and more volume with the shape and atoms relaxed, at 0 K", "program": "dft", "known_error": "In our tests of r²SCAN on nine mostly stiff crystals without moments, the gap's dE/d ln V was on average 1.0 eV from the measured one and its dE/dP 7 meV per GPa, though a soft crystal's error per GPa can be many times that."}, "notes": ["The remaining notes are on the crystal's structure and ground state.", "The gap in r²SCAN is typically 20 to 30% too narrow, by our tests."], "structure": {"cell": {"a": 8.78, "c": 23.976}, "sites": [["K", "6b", 0, 0, 0], ["Zr", "12c", 0, 0, 0.1492], ["P", "18e", 0.2872, 0, 0.25], ["O", "36f", 0.0256, 0.1987, 0.9045], ["O", "36f", 0.0413, 0.2098, 0.1988]], "relaxed_in": "r²SCAN", "starting_structure": "a measured one from the Crystallography Open Database"}, "values": {"gap_slope_with_pressure_meV_per_GPa": 38.1, "gap_slope_with_log_volume_eV": -4.74, "least_direct_gap_slope_with_log_volume_eV": -4.77, "hydrostatic_bulk_modulus_GPa": 125}, "ground_state": {"method": "r²SCAN", "program": "dft", "energy_above_hull_meV_per_atom": 0, "band_gap_eV": 5.09, "magnetic_order": "none"}, "notes_on_the_results": {"notes": ["With 2% less and more volume (steps of 0.02 in ln V), and the shape and atoms relaxed, the pressure changes by +2.58 and −2.40 GPa, which is a bulk modulus of 125 GPa. Each 1% of volume changes a by 0.31% and c by 0.38%.", "The r²SCAN gap changes by +90 meV when squeezed and by −99 meV when stretched, so dE/d ln V is −4.74 eV and dE/dP is 38.1 meV per GPa.", "The least direct gap changes by +91 meV when squeezed and by −100 meV when stretched, so its dE/d ln V is −4.77 eV and its dE/dP is 38.3 meV per GPa."]}, "run_times": {"this_property": ["r²SCAN relaxation in a fixed cell, 5 runs (36 atoms, 108 k-points): from 16 s (2 steps) to 35 s (6 steps) on 16 vCPUs (AMD EPYC), summing to 2.0 min.", "r²SCAN single point with band energies, 3 runs (36 atoms, 25 k-points, bands at 27 k-points): 11 to 12 s each on 16 vCPUs (AMD EPYC), summing to 35 s.", "Together these used 42 vCPU-minutes."]}}